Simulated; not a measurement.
{"formula": "La2MgNiO6", "space_group": "R-3", "property": "point defect", "of": {"defect": "Al on Mg's site"}, "method": {"name": "DD-RSH-CAM supercell at one k-point, with the atoms held where r²SCAN left them after a search in PBEsol, and corrected for its size", "program": "VASP 6.6.1, with our DFT code for the band gap and the permittivities, and pydefect 0.10.1 for the correction", "known_error": "Seventeen donors' levels were 0.19 eV from measured ones on average, but the six deeper than 0.1 eV were 0.4 off and the worst 1.7."}, "notes": ["Charges from +1 to −1 were calculated, in a supercell of 80 atoms whose images lie 10.8 Å apart. There, at one mean-value k-point, away from Γ, VASP relaxed ten defect structures with PBEsol, and then, with r²SCAN, the best at each charge that the defect held. A relaxation stops, often at its first step in the second functional, once it is predicted to gain under 4 meV more in the first or 8 meV in the second, and that gain is counted. One that runs out of steps may have up to 50 meV left. The size correction (after Kumagai and Oba) uses a static permittivity of 22 to 27 by axis.", "VASP then ran DD-RSH-CAM on three of the defect's structures and on the perfect cell, with the atoms held. Those are the states that were stable in r²SCAN or might become so, and the hybrid hasn't tested any other charge. The valence-band top is the perfect cell's highest level, moved by r²SCAN's step from its k-point to the true top, and the gap of 3.6 eV is DD-RSH-CAM's by our DFT code. DD-RSH-CAM's share of exact exchange falls from 100% at short range to 16% at long range, which is the inverse of the crystal's electronic permittivity, and is half way between at 0.3 Å. Where a band edge is made of d levels whose shell isn't full, DD-RSH-CAM's gap can be far too wide: by 1 to 3 eV in the monoxides from MnO to NiO (Liu et al., 2020, J. Phys.: Condens. Matter 32, 015502). In our tests it is 0.7 eV too wide in TiO₂, whose shell is empty, and in LiCoO₂, whose cobalt has no moment, it is 6.5 eV where HSE06 gives 4.2.", "The remaining notes are on the crystal's structure and ground state.", "The gap in r²SCAN is typically 20 to 30% too narrow, by our tests."], "caution": "Some of these results are doubtful; see the notes after them.", "values": {"host_band_gap_eV": 3.57, "stable_charges": null, "transition_levels": null}, "structure": {"cell": {"a": 5.474, "c": 13.174}, "sites": [["La", "6c", 0, 0, 0.2508], ["Mg", "3a", 0, 0, 0], ["Ni", "3b", 0, 0, 0.5], ["O", "18f", 0.0152, 0.4572, 0.2475]], "relaxed_in": "r²SCAN", "starting_structure": "a calculated one from the Materials Project"}, "ground_state": {"method": "r²SCAN", "program": "our DFT code", "energy_above_hull_meV_per_atom": 0, "magnetic_order": "none"}, "notes_on_the_results": {"notes": ["The defect seems to be neutral at every Fermi level, with no level found in the gap. No positive state was found to be stable in the gap (though the crossing (+1/0) lies only 0.30 eV inside the valence band). No negative state was found to be stable in the gap (but no starting structure put a second electron into the first one's distortion).", "Counting from the valence-band top, the study from r²SCAN's energies, in HSE06's gap of 2.7 eV, has (+1/0) at 2.08 eV. That puts (+1/0) 0.59 eV below HSE06's conduction-band bottom. That study's energy at a charge of 0 isn't plain r²SCAN's, whose self-interaction tends to spread a carrier. The trapped electron's energy is taken from its orbital, as calculated in the same structure without that carrier.", "At a charge of 0, with one unpaired electron and 51% of the atoms' spin on eight Ni, it has 6 O at 1.84 to 1.94 Å, where Mg had 6 O at 2.02 Å.", "At a charge of 0, DD-RSH-CAM leaves a force of 1.5 eV/Å, net of any in the perfect cell, on an atom, so that state might gain up to some tenths of an eV by relaxing. With self-interaction taken out, the study in r²SCAN traps an electron 0.59 eV from the conduction-band bottom, at a charge of 0. Methods can differ by half an eV or more on such a carrier, even on one structure.", "At a charge of 0 the host's own atoms have taken moments in the hybrid, which the runs without spin lack. That can make it far too stable, so these levels and energies can't be trusted. At a charge of −1 the extra electrons spread widely from each of the search's usual starting structures that settled in PBEsol, whose conduction band lies too low. So four distorted starting structures were relaxed again at a k-point where that band lies 0.14 eV higher. None gave a settled structure with those electrons localised in the gap. A DX centre isn't ruled out.", "In our runs such a defect very seldom keeps an odd electron at every Fermi level, so another stable charge and its level may well have been missed. Only the nearest neighbours are listed, so longer bonds may be left out. The host's Ni may turn high-spin beside a defect, which wasn't sought, so lower states may have been missed."]}, "run_times": {"this_property": ["Our DFT code, r²SCAN DFPT permittivity and Born charges with their ground state (10 atoms, 5×5×5 k-mesh, further k-points of its own for the field's response): 18 s on 16 vCPUs (Intel Xeon).", "Our DFT code, RPA@r²SCAN dielectric matrix at one q-point with its ground state (10 atoms, 4 k-points, 1,023 empty bands, 150 eV screening cutoff): 9 s on 16 vCPUs (Intel Xeon).", "Our DFT code, DD-RSH-CAM single point (10 atoms, 98 k-points): 41 s on 16 vCPUs (Intel Xeon).", "Our DFT code, DD-RSH-CAM's screened stand-in single point with band energies (10 atoms, 98 k-points, bands at 1 k-point): 59 s on 16 vCPUs (Intel Xeon).", "Our DFT code, r²SCAN single point (10 atoms, 98 k-points): 15 s on 4 vCPUs (Intel Xeon).", "Our DFT code, HSE06 single point with band energies (10 atoms, 98 k-points, bands at 1 k-point): 42 s on 16 vCPUs (Intel Xeon).", "Our DFT code, r²SCAN single point with band energies (10 atoms, 162 k-points, bands at 4 k-points): 8 s on 4 vCPUs (Intel Xeon).", "Our DFT code, r²SCAN DFPT Γ-point phonons, permittivity and Born charges with their ground state (10 atoms, 5×5×5 k-mesh, further k-points of its own for the field's response): 14 s on 16 vCPUs (AMD EPYC).", "pydefect, finite-size charge corrections, 14 runs: 2 to 5 s each on 4 vCPUs, summing to 36 s.", "Its runs, timed or not, include those on the perfect crystal, and the semilocal search for the defect's structures."]}}